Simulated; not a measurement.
{"formula": "Ca2SiO4", "space_group": "Pnma", "property": "point defect", "of": {"defect": "Nd on Ca's site", "site": ["Ca", "4c", 0.2193, 0.25, 0.4903]}, "method": {"name": "HSE06 supercell at one k-point, with the atoms relaxed from where r²SCAN left them after a search in PBEsol, and corrected for its size, with r²SCAN's changes of energy in a larger supercell of 280 atoms, with the 4f electrons of Nd held in the core, as many as Nd³⁺ has", "program": "VASP 6.6.1, with our DFT code for the band gap and the permittivities, and pydefect 0.10.1 for the correction", "known_error": "This sort of defect wasn't checked systematically, but donors' levels deeper than 0.1 eV were 0.3 eV from measured ones on average, and anion vacancies' 0.5 eV; any level at which the 4f shell of Nd gains or loses an electron is missing, and so is any charge that needs one; those tests had no larger supercell and no relaxation in the hybrid."}, "notes": ["Only the nearest neighbours are listed, so longer bonds may be left out. An element's sites are numbered in the order in which the structure lists them.", "The remaining notes are on the crystal's structure and ground state.", "The gap in r²SCAN is typically 20 to 30% too narrow, by our tests."], "caution": "Some of these results are doubtful; see the notes after them.", "structure": {"cell": {"a": 11.206, "b": 6.748, "c": 5.075}, "sites": [["Ca", "4a", 0, 0, 0], ["Ca", "4c", 0.2193, 0.25, 0.4903], ["Si", "4c", 0.4036, 0.25, 0.9272], ["O", "4c", 0.0391, 0.25, 0.7028], ["O", "4c", 0.4073, 0.25, 0.2475], ["O", "8d", 0.1623, 0.5555, 0.297]], "relaxed_in": "r²SCAN", "starting_structure": "a measured one from the Crystallography Open Database"}, "values": {"host_band_gap_eV": 5.95, "stable_charges": [1, 0], "further_charges_may_be_stable": true, "transition_levels": [{"charges": "+1/0", "above_valence_band_eV": null, "below_conduction_band_eV": null}]}, "ground_state": {"method": "r²SCAN", "program": "our DFT code", "energy_above_hull_meV_per_atom": 0, "magnetic_order": "none"}, "notes_on_the_results": {"notes": ["Charges from +1 to −1 were calculated, in a supercell of 112 atoms whose images lie 12.2 Å apart. There, at one mean-value k-point, away from Γ, VASP relaxed 29 defect structures with PBEsol, and then, with r²SCAN, the best at each charge that the defect held. A relaxation stops, often at its first step in the second functional, once it is predicted to gain under 4 meV more in the first or 8 meV in the second, and that gain is counted. One that runs out of steps may have up to 50 meV left. The size correction (after Kumagai and Oba) uses a static permittivity of 7.2 to 8.1 by axis. Each of two sites of Ca had its own search through the charges. The numbers here are for the site Ca2, on which the defect costs least in r²SCAN, to within 0.05 eV, at a charge of 0.", "VASP then relaxed the perfect cell and three of the defect's structures in HSE06, on the same lattice. The perfect cell's atoms moved by up to 0.01 Å, which gained 0.02 eV, and the defect's structures were given the same moves beforehand. The valence-band top is the perfect cell's highest level, moved by r²SCAN's step from its k-point to the true top. The gap of 5.95 eV is HSE06's by our DFT code on r²SCAN's structure, plus the 0.02 eV by which relaxing widened it at the cell's k-point.", "With r²SCAN, VASP also relaxed the states that are stable or nearly so in a larger supercell, of 280 atoms whose images lie 16.6 Å apart, and corrected them likewise. That changed their energies by −0.02 eV at +1 and −0.01 eV at 0. HSE06 wasn't run in that cell, and its energies at those charges are given the same changes.", "As the Fermi level rises through the gap, the defect's charge goes from +1 to 0. (+1/0) isn't settled: at a charge of 0, the study in r²SCAN, with self-interaction taken out, traps its electron, and the hybrid binds it less than that study does, and by under 0.6 eV if at all, starting from a structure from that study. It isn't known whether the defect can turn negative.", "Counting from the valence-band top, the study from r²SCAN's energies, in HSE06's gap of 5.93 eV on r²SCAN's structure, has (+1/0) at 4.91 eV. That study's energy at a charge of 0 isn't plain r²SCAN's, whose self-interaction tends to spread a carrier. The trapped electron's energy is taken from its orbital, as calculated in the same structure without that carrier. Not all of that study's levels are settled.", "At a charge of +1, it has 6 O at 2.30 to 2.44 Å, where Ca had 6 O at 2.29 to 2.45 Å.", "The defect's own relaxation in HSE06 gained 0.03 eV at +1. With self-interaction taken out, the study in r²SCAN traps an electron 1.02 eV from the conduction-band bottom, at a charge of 0. Methods can differ by half an eV or more on such a carrier, even on one structure.", "The 4f electrons of Nd are held in the core, so any band edge, level or trapping that they would bring is left out. At a charge of −1 the extra electrons spread widely from each of the search's usual starting structures that settled in PBEsol, whose conduction band lies too low. So four distorted starting structures were relaxed again at a k-point where that band lies 0.51 eV higher. None gave a settled structure with those electrons localised in the gap. A DX centre isn't ruled out.", "The levels on the other site are only for information, and are from r²SCAN's energies in the first supercell, counted from HSE06's valence-band top. On Ca1 it costs 0.73 eV more in mid-gap, and has (+1/0) at 4.77 eV; (0/−1) at 5.83 eV.", "These further numbers aren't settled. A state at a charge of 0 isn't counted, since a carrier is bound less than in r²SCAN with its self-interaction taken out. If it is counted, then by HSE06's own states, at +1 and 0, (+1/0) lies 0.57 eV below the conduction-band bottom.", "No starting structure put a second electron into the first one's distortion, so a state with two may lie lower than any here, which would deepen its level or add one.", "HSE06 often makes so wide a gap too narrow, by a few tenths of an eV or, in the widest, by over 2 eV, so levels may lie further from one edge or both than is given, and one just inside the true gap may be missed."]}, "run_times": {"this_property": ["Our DFT code, r²SCAN single point (28 atoms, 24 k-points): 14 s on 4 vCPUs (AMD EPYC).", "Our DFT code, HSE06 single point with band energies (28 atoms, 18 k-points, bands at 8 k-points): 2.5 min on 16 vCPUs (AMD EPYC).", "Our DFT code, r²SCAN single point with band energies (28 atoms, 64 k-points, bands at 4 k-points): 24 s on 4 vCPUs (AMD EPYC).", "Our DFT code, r²SCAN DFPT Γ-point phonons, permittivity and Born charges with their ground state (28 atoms, 24 k-points, further k-points of its own for the field's response): 63 s on 16 vCPUs (AMD EPYC).", "pydefect, finite-size charge corrections, 38 runs: 2 to 5 s each on 4 vCPUs, summing to 89 s.", "Its runs, timed or not, include those on the perfect crystal, and the semilocal search for the defect's structures."]}}